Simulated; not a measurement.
{"formula": "C5H4O3N2", "space_group": "Cmc2_1", "property": "orbital make-up of the electronic states", "method": {"name": "r²SCAN+rVV10, with Löwdin's projections of the states", "program": "our DFT code", "known_error": "In our tests on 61 crystals, our DFT code and VASP agreed within 0.05 eV on a centre and 1 point on a share nine times in ten, but another choice of orbitals often changes a share by 10 to 60% of itself, and typically moves a centre by 0.1 eV, or by 0.3 for an early metal's d and 0.7 for a metal's p."}, "notes": ["Our DFT code projects the states on free atoms' orbitals, made orthogonal by Löwdin's method, and our own script averages over energy, so counts and shares are approximate.", "A shell's centre is the mean energy of the middle 80% of its filled states, over all its element's atoms, and its marks are the means around their 10% and 90% points. Its count includes its share of the bonds, so a formally empty shell has one too.", "Energies are from the valence-band top, and states are counted down to −12 eV. A shell may have gaps between its marks, so its centre is a mean and needn't be a level. Weight in a distant band can pull a mark far out, and the centre too.", "The shares of the highest filled and the lowest empty state are means over any states that are degenerate with them. Those within 0.3 eV can differ, since a flatter band nearby can outweigh that state.", "The rest of the states lies in shells that aren't named, such as most elements' outer s, or in no orbital, as between the atoms.", "The remaining notes are on the crystal's structure and ground state.", "In a crystal of molecules, the gap in r²SCAN+rVV10 was typically 35 to 45% narrower than by G₀W₀ in our tests."], "caution": "Some of these results are doubtful; see the notes after them.", "structure": {"cell": {"a": 5.944, "b": 6.685, "c": 12.71}, "sites": [["C", "4a", 0, 0.0682, 0], ["C", "4a", 0, 0.1122, 0.1864], ["C", "4a", 0, 0.3178, 0.1784], ["C", "4a", 0, 0.4073, 0.0742], ["C", "4a", 0, 0.432, 0.2747], ["H", "4a", 0, 0.039, 0.2627], ["H", "4a", 0, 0.1607, 0.6086], ["H", "4a", 0, 0.3248, 0.9156], ["H", "4a", 0, 0.3413, 0.3472], ["O", "4a", 0, 0.0408, 0.4234], ["O", "4a", 0, 0.3837, 0.7804], ["O", "4a", 0, 0.4127, 0.5537], ["N", "4a", 0, 0.0069, 0.6022], ["N", "4a", 0, 0.2718, 0.9924]], "relaxed_in": "r²SCAN+rVV10", "starting_structure": "a measured one from the Crystallography Open Database"}, "values": {"filled_shells": {"C 2p": {"electrons_per_atom": 2.3, "centre_eV": -5.87, "lower_mark_eV": -10.4, "upper_mark_eV": -1.7}, "H 1s": {"electrons_per_atom": 0.6, "centre_eV": -6.91, "lower_mark_eV": -10.9, "upper_mark_eV": -2.1}, "O 2p": {"electrons_per_atom": 4.6, "centre_eV": -2.99, "lower_mark_eV": -6.5, "upper_mark_eV": -0.3}, "N 2p": {"electrons_per_atom": 3.8, "centre_eV": -6.2, "lower_mark_eV": -11.4, "upper_mark_eV": -0.9}}, "shares_within_0.3_eV_of_the_valence_band_top_percent": {"O 2p": 66, "C 2p": 17, "N 2p": 7, "H 1s": 7, "the rest": 3}, "shares_within_0.3_eV_of_the_conduction_band_bottom_percent": {"C 2p": 65, "O 2p": 24, "N 2p": 7, "the rest": 3}, "shares_of_the_highest_filled_state_percent": {"O 2p": 72, "C 2p": 12, "H 1s": 9, "N 2p": 5, "the rest": 2}, "shares_of_the_lowest_empty_state_percent": {"C 2p": 64, "O 2p": 28, "N 2p": 6, "the rest": 3}}, "ground_state": {"method": "r²SCAN+rVV10", "program": "our DFT code", "energy_above_hull_meV_per_atom": 159, "magnetic_order": "none"}, "notes_on_the_results": {"notes": ["What a shell has below the lowest energy that is counted, as in the 2s bands of N, O and F, is left out, so its count can be short. That limit may run through a band here, so the marks and centres of C 2p, H 1s and N 2p may depend on it.", "The remaining notes are on the crystal's structure and ground state.", "Its volume ends 7% smaller than in the measured structure from which it began. The calculation leaves out thermal and zero-point expansion."]}, "run_times": {"this_property": ["Our DFT code, r²SCAN+rVV10 single point with density of states (28 atoms, 108 k-points, 845-point k-mesh for the density of states): 37 s on 16 vCPUs (AMD EPYC)."]}}